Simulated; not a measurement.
{"formula": "Sr2FeMoO6", "space_group": "C2/m", "property": "vacancy", "of": {"defect": "Fe vacancy", "charge": 0}, "method": {"name": "r²SCAN+U (U = 2.5 eV on Fe and 2.7 eV on Mo) supercell, relaxed in a fixed cell", "program": "dft", "known_error": ""}, "notes": ["The remaining notes are on the crystal's structure and ground state.", "The crystal's structure is within 0.1 Å of space group I4/m.", "A real form can lie above another if it is made at high pressure or temperature. DFT can also misrank two forms, as r²SCAN puts rutile above anatase, and hcp Co above bcc.", "r²SCAN+U can choose the wrong magnetic order, or give one to a crystal that really has none.", "With a U, an order of the d orbitals can distort a crystal far more than it really does."], "caution": "The crystal's structure or ground state is in some doubt; see the notes after the results.", "structure": {"cell": {"a": 7.814, "b": 8.009, "c": 5.522, "beta": 134.58}, "sites": [["Sr", "4g", 0, 0.2508, 0], ["Fe", "2c", 0, 0, 0.5], ["Mo", "2d", 0, 0.5, 0.5], ["O", "4h", 0, 0.2521, 0.5], ["O", "4i", 0.2201, 0, 0.4266], ["O", "4i", 0.2874, 0, 0.0046]], "relaxed_in": "r²SCAN+U (U = 2.5 eV on Fe and 2.7 eV on Mo)", "starting_structure": "a measured one from the Crystallography Open Database"}, "values": {"formation_energy_with_its_atom_put_in_its_element_eV": null, "element_as": null, "change_of_net_moment_muB": null}, "ground_state": {"method": "r²SCAN+U", "program": "dft", "energy_above_hull_meV_per_atom": 6, "magnetic_order": "ferrimagnetic"}, "notes_on_the_results": {"notes": ["Its energy isn't settled. The crystal itself has a lower form, into which the defect lets it relax. With the atom put back, the supercell of 80 atoms relaxes to 4 meV per atom under the crystal, or 0.32 eV in all. There O has moved furthest, by 0.07 Å, and to within 0.1 Å the space group is I4/m. In a metal, so small a gain may come from the sampling of k-points. In a supercell of 80 atoms that repeats every 11.0 Å, the calculation gave 1.93 eV for the vacancy, against Fe's fitted energy. The vacancy is set against the supercell relaxed without it, which lies 0.32 eV under the undistorted crystal. The cell's net moment changed by −2.00 μB. A lone vacancy's energy in this crystal may be very different, so nothing here counts as a value. A learned potential (PET-OMat) finds the crystal itself ready to distort, as DFT does, so DFT started from the undistorted crystal. Other minima weren't looked for, and one may be lower.", "The remaining notes are on the crystal's structure and ground state.", "An atom of Fe has a shortest bond of 2.01 Å, against 1.86 in the starting structure. So it may have ended in a higher spin state than the real crystal's, and then the structure, moments and gap aren't the real one's.", "The crystal's relaxation began in space group I4/mmm with 10 atoms in the primitive cell, and didn't keep that symmetry.", "The crystal lies 6 meV per atom above another structure of this formula, one from our own calculations in space group P2_1/c.", "The gap depends on the magnetic order: on the k-points of the final runs in r²SCAN+U, an order with opposed spins at +10.2 meV per Fe has a gap of about 0.5 eV, where the given order has none.", "The crystal comes out as a metal with its U, which suits insulators: a U favours moments, and an order of charges or orbitals that would open a gap can be missed."]}, "run_times": {"this_property": ["The learned potential PET-OMat, relaxations of a supercell with a vacancy (79 atoms, 1 defect position): 55 s on 16 vCPUs (AMD EPYC).", "r²SCAN+U relaxation in a fixed cell, 2 runs (16 k-points, spin-polarised, 9 steps): 2.6 min (79 atoms) and 3.0 min (80 atoms) on 16 vCPUs (AMD EPYC).", "r²SCAN+U single point, 4 runs (spin-polarised): from 12 s (20 atoms, 64 k-points) to 6.4 min (80 atoms, 144 k-points) on 16 vCPUs (AMD EPYC), summing to 13 min.", "Together these used 5.2 vCPU-hours.", "Its runs, timed or not, include those on the perfect crystal, but not any shared ones behind its element's energy."]}}